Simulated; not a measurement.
{"formula": "Fr2NaAlH6", "space_group": "Fm-3m", "property": "relaxed structure and formation energy", "method": {"name": "r²SCAN", "program": "dft", "known_error": "On compounds other than oxides and halides in our tests, it missed measured formation enthalpies by 0.06 eV per atom and volumes by 1.6% on average."}, "notes": ["A learned potential took the relaxation's first steps, and DFT finished it. No distortion of lower symmetry was looked for, except any that an order of spins or orbitals brings, so the crystal may be unstable against one.", "The values with spin–orbit coupling rest on a further run, with no atom moved. All the others leave it out.", "The hull is built from a list of measured and predicted phases of these elements, in the same method. Most of those were relaxed by a learned potential and then loosely by DFT, which in a few left the potential's cell as it was.", "The formation energy leaves out zero-point energy, which matters with so much hydrogen.", "The formation energy is relative to bcc Fr (a calculated form, as the solid has never been made), bcc Na, fcc Al and H₂ molecules.", "Our list of phases has no other structure of this formula, so none was compared.", "Nearly all the compounds of Fr from which the hull is built are copies of like elements' compounds, so a missing competing phase is likelier than usual.", "Francium has no stable isotope, so this crystal is radioactive.", "The gap in r²SCAN is typically 20 to 30% too narrow, by our tests."], "structure": {"cell": {"a": 8.753}, "sites": [["Fr", "8c", 0.25, 0.25, 0.25], ["Na", "4a", 0, 0, 0], ["Al", "4b", 0.5, 0.5, 0.5], ["H", "24e", 0.2948, 0, 0]], "relaxed_in": "r²SCAN", "before_relaxation": {"source": "a guess, made by putting other elements into another crystal's structure, with its cell estimated from like compounds, by learned potentials and a fit to DFT's volumes", "space_group": "Fm-3m", "cell": {"a": 8.714}, "sites": [["Fr", "8c", 0.25, 0.25, 0.25], ["Na", "4a", 0, 0, 0], ["Al", "4b", 0.5, 0.5, 0.5], ["H", "24e", 0.2917, 0, 0]]}}, "values": {"formation_energy_eV_per_atom": -0.277, "energy_above_hull_meV_per_atom": 9, "band_gap_eV": 2.46, "gap_is_direct": false, "least_direct_gap_eV": 2.8, "density_g_per_cm3": 4.97, "volume_Å3_per_atom": 16.76, "magnetic_order": "none", "formation_energy_with_spin_orbit_eV_per_atom": -0.28, "band_gap_with_spin_orbit_eV": 2.47, "least_direct_gap_with_spin_orbit_eV": 2.81, "dimensions_of_bonding": 3, "is_polar": false, "nearest_neighbours_Å": {"Al–H": 1.8, "Na–H": 2.58, "Fr–H": 3.12}, "neighbours": {"Fr": "12 H at 3.12 Å [distorted FrH₁₂ cuboctahedron]", "Na": "6 H at 2.58 Å [NaH₆ octahedron]", "Al": "6 H at 1.80 Å [AlH₆ octahedron]", "H": "1 Al at 1.80 Å, 1 Na at 2.58 Å and 4 Fr at 3.12 Å"}, "shortest_distances_of_other_pairs_Å": {"Fr–Na": 3.79, "Fr–Al": 3.79}, "lowest_mixture_of_other_formulas": [{"formula": "Fr3Al2H9", "space_group": "P6_3/mmc", "share_of_atoms": 0.7, "formation_energy_eV_per_atom": -0.3, "structure_is_by_analogy": true}, {"formula": "NaH", "space_group": "Fm-3m", "share_of_atoms": 0.2, "formation_energy_eV_per_atom": -0.288, "structure_is_from": "the Materials Project"}, {"formula": "FrH", "space_group": "Fm-3m", "share_of_atoms": 0.1, "formation_energy_eV_per_atom": -0.188, "structure_is_by_analogy": true}], "energy_above_that_mixture_meV_per_atom": 9}, "notes_on_the_results": {"notes": ["Through its 6 H, Na shares corners with 6 Al. Through its 6 H, Al shares corners with 6 Na. That count leaves out Fr.", "The relaxed crystal is itself among the listed phases, one built by analogy with a form of Cs₂NaAlH₆.", "No moments survive from a start with parallel spins.", "The band gap is indirect, from X to Γ. The least direct gap lies at Γ."]}, "run_times": {"relaxation_and_ground_state": ["The learned potential PET-MAD, first guess at the structure, which DFT may not use (10 atoms): 13 s on 4 vCPUs (AMD EPYC).", "r²SCAN single point, 3 runs (10 atoms): from 4 s (4×4×4 k-mesh) to 10 s (4×4×4 k-mesh, spin-polarised) on 4 vCPUs (Intel Xeon), summing to 21 s.", "r²SCAN relaxation (10 atoms, 4×4×4 k-mesh, 5 steps): 22 s on 4 vCPUs (Intel Xeon).", "r²SCAN single point with band energies, 3 runs (10 atoms, 4×4×4 k-mesh): from 5 s (bands at 6 k-points) to 8 s (bands at 32 k-points) on 4 vCPUs (Intel Xeon), summing to 20 s.", "r²SCAN+SOC single point with band energies (10 atoms, 4×4×4 k-mesh, bands at 8 k-points): 31 s on 4 vCPUs (Intel Xeon).", "Together these used 7.1 vCPU-minutes."]}}